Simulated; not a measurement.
{"formula": "Ca3Cu2Al7", "space_group": "R-3m", "property": "surface energy and work function", "of": {"face": "(1 0 -1 1)", "termination": "half a plane of Ca, with Al at 0.35 Å, Ca at 0.68 Å and Cu at 1.58 Å beneath it as cut"}, "method": {"name": "r²SCAN on a slab", "program": "dft", "known_error": "In our r²SCAN tests, work functions were 0.2 eV too low on average and up to 0.7 (37 faces of 16 crystals), and five elements' mean surface energies within 21% of measurement; compounds' are untested."}, "notes": ["The surface stress is rough: in our test on one face of a metal, it went from 0.8 to 1.9 N/m with the mesh and the thickness.", "The cut leaves half of one plane on each side, and a face that ends in a whole plane can have very different values.", "The cut breaks 29.0 Ca–Al (3.26 to 3.40 Å), 8.3 Al–Al (2.75 Å), 6.2 Ca–Ca (3.43 to 3.67 Å), 6.2 Ca–Cu (3.21 Å) and 4.1 Cu–Al (2.56 Å) bonds per nm², for the two new faces together.", "The slab is bare and stoichiometric. A learned potential (PET-OMat) chose its cut and starting positions, from which r²SCAN relaxed it. A reconstruction may have been missed, and no other thickness was tried."], "values": {"surface_energy_J_per_m2": 1.07, "work_function_eV": 3.04, "tensile_surface_stress_averaged_over_directions_N_per_m": 1.1, "outer_atoms_move_out_from_slab_middle_A": {"Ca": -0.28}}, "structure": {"cell": {"a": 5.556, "c": 25.656}, "sites": [["Ca", "3a", 0, 0, 0], ["Ca", "6c", 0, 0, 0.1431], ["Cu", "6c", 0, 0, 0.3349], ["Al", "3b", 0, 0, 0.5], ["Al", "18h", 0.1649, 0.8351, 0.2566]], "relaxed_in": "r²SCAN", "starting_structure": "a calculated one from the Materials Project", "slab": {"atoms": 72, "thickness_A": 14.2, "surface_cell": {"a": 9.13, "b": 11.11, "gamma": 72.3}}}, "ground_state": {"method": "r²SCAN", "program": "dft", "energy_above_hull_meV_per_atom": 3, "magnetic_order": "none"}, "notes_on_the_results": {"notes": ["Another cut of this face gives 1.08 J/m², as the mean of its two sides."]}, "run_times": {"this_property": ["The learned potential PET-OMat, first guess at the structure, which DFT may not use (12 atoms): 9 s on 4 vCPUs (AMD EPYC).", "The learned potential PET-OMat, screening and relaxations of candidate slabs, 3 runs (at most 112 atoms): from 94 s (1 face) to 3.2 min (13 faces) on 16 vCPUs, summing to 6.6 min.", "r²SCAN relaxation in a fixed cell, 5 runs (cell with vacuum): from 21 s (24 atoms, 49 k-points, 4 steps) to 99 s (72 atoms, 16 k-points, 5 steps) on 16 vCPUs (AMD EPYC), summing to 4.8 min.", "r²SCAN single point, 10 runs: from 20 s (24 atoms, 100 k-points, cell with vacuum) to 2.3 min (72 atoms, 30 k-points, cell with vacuum) on 16 vCPUs (AMD EPYC), summing to 10 min.", "Together these used 5.8 vCPU-hours.", "These runs were for 5 cuts of its faces together."]}}